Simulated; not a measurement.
{"formula": "SrCaSn2Br8", "space_group": "P2/m", "property": "Mössbauer parameters", "of": {"nucleus": "119Sn"}, "method": {"name": "r²SCAN+rVV10", "program": "dft", "known_error": "In our tests its isomer shifts missed 27 measured ones by 0.12 mm/s on average, and its splittings were typically a quarter off, and too large for tin(II)."}, "notes": ["The parameters are for atoms at rest. Velocities are for the γ ray of 23.87 keV. The splitting has the sign of eQVzz, for the excited level's tabulated quadrupole moment Q of −132 mb (Stone, IAEA, INDC(NDS)-0833, 2021).", "The isomer shift is against CaSnO₃ or SnO₂, from the density at the nucleus by a straight line that is fitted to the measured shifts of 27 sites. How well it ranks similar crystals hasn't been tested.", "Spin–orbit coupling is left out, which can move the gradients at and beside Sn. In our tests it moved some heavy elements' by next to nothing, and Bi's in Bi₂Se₃ by over half.", "The remaining notes are on the crystal's structure and ground state.", "The gap of a halide in r²SCAN+rVV10 is typically 25 to 35% too narrow, by our tests."], "values": {"sites": {"Sn": {"isomer_shift_mm_per_s": 4.27, "quadrupole_splitting_mm_per_s": 0.13, "Vzz_1e21_V_per_m2": -1.56, "asymmetry": 0.46, "Vzz_axis": "along b"}}}, "structure": {"cell": {"a": 6.672, "b": 8.855, "c": 7.015, "beta": 90.31}, "sites": [["Sr", "1a", 0, 0, 0], ["Ca", "1b", 0, 0.5, 0], ["Sn", "2l", 0.5, 0.2553, 0.5], ["Br", "2m", 0.2522, 0, 0.6421], ["Br", "2n", 0.2423, 0.5, 0.656], ["Br", "4o", 0.2497, 0.2611, 0.1482]], "relaxed_in": "r²SCAN+rVV10", "starting_structure": "a calculated one from the Alexandria database"}, "ground_state": {"method": "r²SCAN+rVV10", "program": "dft", "energy_above_hull_meV_per_atom": 51, "magnetic_order": "none"}, "notes_on_the_results": {"notes": ["By Löwdin's projections, Sn's valence shell holds 1.96 s and 1.39 p electrons, of which the p orbital along the axis of Vzz holds 0.48 electrons, and the two across it 0.46 each on average. These counts move charge from anions to cations, so they compare only between sites with like neighbours, and to about 0.03 electron. In our tests an imbalance of under 0.2 electron followed the gradient poorly. In a few test crystals an s electron was worth about +3.6 mm/s of shift, and a p electron −0.4."]}, "run_times": {"this_property": ["r²SCAN+rVV10 single point with electric field gradients (12 atoms, 96 k-points): 13 s on 16 vCPUs (Intel Xeon).", "r²SCAN+rVV10 single point (12 atoms, 96 k-points): 19 s on 16 vCPUs (Intel Xeon).", "Together these used 8.5 vCPU-minutes."]}}